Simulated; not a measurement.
{"formula": "Ba3Ir4In4", "space_group": "I-43m", "property": "electric field gradients and quadrupole couplings", "method": {"name": "r²SCAN", "program": "dft", "known_error": "These runs use's own PAW data, which differ from the ground state's."}, "notes": ["The gradients are for atoms at rest. Vzz is the tensor's principal value of largest size. A coupling is the size of eQVzz/h, for the isotope's tabulated quadrupole moment Q (Stone, IAEA, INDC(NDS)-0833, 2021).", "Spin–orbit coupling is left out, which can move the gradients at and beside Ir and In. In our tests it moved some heavy elements' by next to nothing, and Bi's in Bi₂Se₃ by over half."], "caution": "Some of these results are doubtful; see the notes after them.", "values": {"sites": {"Ba": {"Vzz_1e21_V_per_m2": -19.2, "asymmetry": 0.0, "isotope": "137Ba", "quadrupole_coupling_size_MHz": 109, "highest_NQR_line_MHz": 54.7}, "Ir": {"Vzz_1e21_V_per_m2": -12.8, "asymmetry": 0.0, "Vzz_axis": "along ⟨111⟩ (towards a neighbouring In)", "isotope": "191Ir", "quadrupole_coupling_size_MHz": 252, "highest_NQR_line_MHz": 126}, "In": {"Vzz_1e21_V_per_m2": -20.9, "asymmetry": 0.0, "isotope": "115In", "quadrupole_coupling_size_MHz": 390, "highest_NQR_line_MHz": 65.1}}}, "structure": {"cell": {"a": 8.29}, "sites": [["Ba", "6b", 0, 0.5, 0.5], ["Ir", "8c", 0.1156, 0.1156, 0.1156], ["In", "8c", 0.2998, 0.2998, 0.2998]], "relaxed_in": "r²SCAN", "starting_structure": "a calculated one, made by putting other elements into a structure from the Materials Project or the Crystallography Open Database and relaxing it with the learned potential PET-OMat"}, "ground_state": {"method": "r²SCAN", "program": "dft", "energy_above_hull_meV_per_atom": 39, "magnetic_order": "none"}, "notes_on_the_results": {"notes": ["Among the atoms of Ir, Vzz lies along 4 different directions.", "By Löwdin's projections in the DFT code, Ir's d orbitals hold 8.10 electrons, and dxy + dx²−y² − (dxz + dyz)/2 − dz² is +0.17, with z along the axis of Vzz. These counts move charge from anions to cations, so they compare only between sites with like neighbours, and to about 0.03 electron. A positive imbalance makes Vzz more positive, but uneven p orbitals, which aren't counted, often outweigh it.", "The gradient at Ir is less sure than the known error says.", "At Ba and In, a coarser mesh of k-points may change the gradient by up to a quarter, or by 0.04 × 10²¹ V/m² where it is small."]}, "run_times": {"this_property": ["r²SCAN single point with electric field gradients (11 atoms, 9×9×9 k-mesh): 45 s on 4 vCPUs (Intel Xeon).", "r²SCAN single point with electric field gradients on a coarser k-mesh as a check (11 atoms, 7×7×7 k-mesh): 43 s on 4 vCPUs (Intel Xeon).", "r²SCAN single point (11 atoms, 7×7×7 k-mesh): 24 s on 4 vCPUs (AMD EPYC).", "Together these used 7.5 vCPU-minutes."]}}